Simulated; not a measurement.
{"formula": "EuBiW2O9", "space_group": "Pnma", "property": "the band gap in LAK, TASK, mTASK or HLE17, semilocal stand-ins for a hybrid", "method": {"name": "a meta-GGA made for gaps, starting from the crystal as relaxed in r²SCAN", "program": "VASP 6.6.1", "settings": {"functional": "mTASK"}, "in_general": "Each meta-GGA is self-consistent on the ground state's structure and magnetic order, without spin–orbit coupling. Against measured gaps, our mean signed errors for s–p semiconductors and for insulators over 4.5 eV were: TASK +0.1 and −0.5 eV, mTASK +0.4 and +0.5, LAK −0.2 and −2.4, HLE17 −0.3 and −1.7, and r²SCAN −0.6 and −2.5. All were low for oxides with empty d shells, and TASK averaged −0.7 in oxides and fluorides. VASP gives the levels, and our own scripts find the band edges. Any check in GPAW calls Libxc through a wrapper of our own for LAK and HLE17, and makes some of its PAW files afresh."}, "structure": {"cell": {"a": 32.385, "b": 5.664, "c": 3.994}, "sites": [["Eu", "4c", 0.1671, 0.25, 0.2326], ["Bi", "4c", 0.0274, 0.25, 0.8008], ["W", "4c", 0.2942, 0.25, 0.2965], ["W", "4c", 0.4217, 0.25, 0.7946], ["O", "4c", 0.2404, 0.25, 0.2243], ["O", "4c", 0.298, 0.25, 0.7424], ["O", "4c", 0.4275, 0.25, 0.2406], ["O", "8d", 0.0284, 0.5225, 0.234], ["O", "8d", 0.1117, 0.5036, 0.2334], ["O", "8d", 0.1784, 0.0243, 0.729]], "relaxed_in": "r²SCAN", "starting_structure": "a measured one from the Crystallography Open Database"}, "values": {"band_gap_in_mTASK_in_eV": null, "excess_of_the_least_direct_gap_over_the_band_gap_in_mTASK_in_eV": null}, "notes_on_the_results": {"notes": ["Band gap in mTASK, by VASP, on the structure and in the magnetic order that r²SCAN gave: not settled, since the electrons did not reach self-consistency. VASP's last run ended with a residual of 0.0211 in the density, where under 0.02 is needed."]}, "run_times": {"this_calculation": ["VASP, mTASK ground state and band-edge search, including its r²SCAN start, with its SCF unconverged, 2 runs (52 atoms, 36 k-points, spin-polarised): 10 to 12 h each on 16 vCPUs (AMD EPYC)."]}}